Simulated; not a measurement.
{"formula": "Ba3Pd8Au", "space_group": "R3m", "property": "Bader charges", "method": {"name": "r²SCAN, with Bader's analysis of the density", "program": "our DFT code", "known_error": "In our tests on over 100 crystals, our DFT code's and VASP's mean charges of an element differed by 0.01 e in the median, and by about 0.3 e at most, in perchlorates, where our DFT code's match a calculation with all the electrons."}, "notes": ["Sites are numbered by element in the order of the structure's list, and are given only where an element's atoms differ by 0.05 e or more.", "A Bader charge is not an oxidation state: in a salt it's usually smaller, and in an alloy it also counts how the atoms share the space.", "Our own script averages the atoms' charges, and gives any maximum of the density on a bond between two like atoms of a non-metal or metalloid to those atoms.", "Electrons between the atoms, as in an electride, count as an atom's unless the density has a maximum there.", "The values leave out spin–orbit coupling."], "values": {"mean_charges_e": {"Ba": 1.21, "Pd": -0.41, "Au": -0.38}, "charges_of_unlike_sites_e": {"Pd1": -0.26, "Pd2": -0.53, "Pd3": -0.4, "Pd4": -0.42}, "mean_basin_volumes_Å3": {"Ba": 22.5, "Pd": 19.5, "Au": 23.6}}, "structure": {"cell": {"a": 5.617, "c": 27.114}, "sites": [["Ba", "3a", 0, 0, 0], ["Ba", "3a", 0, 0, 0.1293], ["Ba", "3a", 0, 0, 0.5167], ["Pd", "3a", 0, 0, 0.3166], ["Pd", "3a", 0, 0, 0.8175], ["Pd", "9b", 0.1663, 0.8337, 0.9024], ["Pd", "9b", 0.1664, 0.8336, 0.3991], ["Au", "3a", 0, 0, 0.6441]], "relaxed_in": "r²SCAN", "starting_structure": "a calculated one from the Alexandria database"}, "ground_state": {"method": "r²SCAN", "program": "our DFT code", "energy_above_hull_meV_per_atom": 83, "magnetic_order": "none"}, "run_times": {"this_property": ["Our DFT code, r²SCAN single point with Bader charges (12 atoms, 392 k-points): 41 s on 4 vCPUs (AMD EPYC)."]}}